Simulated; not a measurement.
{"formula": "Ca3Fe2Zr2SiO12", "space_group": "I4_1/acd", "property": "relaxed structure and formation energy", "method": {"name": "r²SCAN+U (U = 2.5 eV on Fe)", "program": "dft", "known_error": "On oxides and halides with a U in our tests, it missed measured formation enthalpies by 0.03 eV per atom and volumes by 1% on average. Its competing phases and elements may have used any of our builds. Put on one zero, their energies agreed within 0.13 meV per atom in nine of ten, but about one magnetic run in fifty ended in another state."}, "notes": ["A learned potential took the relaxation's first steps, and DFT finished it. No distortion of lower symmetry was looked for, except any that an order of spins or orbitals brings, so the crystal may be unstable against one.", "The hull is built from a list of measured and predicted phases of these elements, in the same method. Most of those were relaxed by a learned potential and then loosely by DFT, which in a few left the potential's cell as it was.", "The energies of the metals with a U, and of O₂, F₂ and Cl₂, each have a shift that is fitted to measured formation enthalpies.", "A label such as Ca1 counts that element's sites, in the structure's order.", "Our list of phases has no other structure of this formula, so none was compared.", "The relaxed crystal is itself among the listed phases, one from the Materials Project.", "In our tests on oxides, the gap in r²SCAN with a U missed measured ones by 0.5 eV on average, and was about as often too wide as too narrow.", "r²SCAN+U can choose the wrong magnetic order, or give one to a crystal that really has none."], "values": {"formation_energy_eV_per_atom": -3.126, "energy_above_hull_meV_per_atom": 0, "band_gap_eV": 3.26, "gap_is_direct": true, "least_direct_gap_eV": 3.26, "density_g_per_cm3": 4.19, "volume_Å3_per_atom": 12.58, "magnetic_order": "antiferromagnetic", "kind_of_order_is_decided_in_this_method": true, "net_moment_μB_per_formula_unit": 0.0, "dimensions_of_bonding": 3, "is_polar": false, "nearest_neighbours_Å": {"Si–O": 1.64, "Fe–O": 1.88, "Zr–O": 2.06, "Ca–O": 2.39}, "neighbours": {"Ca1 and Ca2": "8 O at 2.39 to 2.71 Å", "Fe": "4 O (2 at 1.88 and 2 at 1.89 Å) [FeO₄ tetrahedron, angles 97 to 118°]", "Zr": "6 O (2 at 2.06, 2 at 2.08 and 2 at 2.15 Å) [ZrO₆ octahedron, angles 86 to 94°]", "Si": "4 O at 1.64 Å [SiO₄ tetrahedron, angles 105 to 112°]", "O1 and O3": "1 Fe at 1.88 to 1.89 Å, 1 Zr at 2.06 to 2.08 Å (Fe–O–Zr 124 to 128°) and 2 Ca at 2.39 to 2.51 Å", "O2": "1 Si at 1.64 Å, 1 Zr at 2.15 Å (Si–O–Zr 138°) and 2 Ca at 2.48 and 2.71 Å"}, "shortest_distances_of_other_pairs_Å": {"Ca–Si": 3.12, "Ca–Fe": 3.17, "Ca–Zr": 3.49, "Fe–Zr": 3.5, "Zr–Si": 3.54, "Fe–Fe": 3.83, "Ca–Ca": 3.85, "Fe–Si": 3.88}, "lowest_mixture_of_other_formulas": [{"formula": "Ca2SiO4", "space_group": "Pnma", "share_of_atoms": 0.35, "formation_energy_eV_per_atom": -3.412, "structure_is_from": "the Materials Project"}, {"formula": "Fe2O3", "space_group": "R-3c", "share_of_atoms": 0.25, "formation_energy_eV_per_atom": -1.703, "structure_is_from": "the Materials Project"}, {"formula": "Ca2Zr7O16", "space_group": "R-3", "share_of_atoms": 0.25, "formation_energy_eV_per_atom": -3.781, "structure_is_by_analogy": true}, {"formula": "CaZrO3", "space_group": "Pnma", "share_of_atoms": 0.15, "formation_energy_eV_per_atom": -3.683, "structure_is_from": "the Materials Project"}], "energy_above_that_mixture_meV_per_atom": -9}, "structure": {"origin_choice": 2, "cell": {"a": 12.705, "c": 12.468}, "sites": [["Ca", "8b", 0, 0.25, 0.125], ["Ca", "16e", 0.1243, 0, 0.25], ["Fe", "16e", 0.3742, 0, 0.25], ["Zr", "16c", 0, 0, 0], ["Si", "8a", 0, 0.25, 0.375], ["O", "32g", 0.028, 0.0587, 0.6529], ["O", "32g", 0.0433, 0.1572, 0.9553], ["O", "32g", 0.1519, 0.0259, 0.4474]], "relaxed_in": "r²SCAN+U (U = 2.5 eV on Fe)", "before_relaxation": {"source": "a calculated one from the Materials Project", "space_group": "I4_1/acd", "origin_choice": 2, "cell": {"a": 12.866, "c": 12.621}, "sites": [["Ca", "8b", 0, 0.25, 0.125], ["Ca", "16e", 0.1244, 0, 0.25], ["Fe", "16e", 0.3743, 0, 0.25], ["Zr", "16c", 0, 0, 0], ["Si", "8a", 0, 0.25, 0.375], ["O", "32g", 0.028, 0.0583, 0.6531], ["O", "32g", 0.0429, 0.1575, 0.9554], ["O", "32g", 0.1521, 0.0258, 0.448]]}}, "notes_on_the_results": {"notes": ["Through its 8 O, Ca1 shares edges with 4 Ca, 4 Zr and 2 Si, and corners with 4 Fe. Through its 8 O, Ca2 shares edges with 4 Ca, 2 Fe and 4 Zr, and corners with 2 Fe and 2 Si. Through its 4 O, Fe shares edges with 2 Ca, and corners with 4 Ca and 4 Zr. Through its 6 O, Zr shares edges with 6 Ca, and corners with 4 Fe and 2 Si. Through its 4 O, Si shares edges with 2 Ca, and corners with 4 Ca and 4 Zr.", "The formation energy is relative to fcc Ca, Fe's fitted energy, ω-Zr (not its usual form), diamond Si and O₂'s fitted energy.", "Occupations of the d shells' natural orbitals, out of 1 for each spin, with U = 2.5 eV on Fe: Fe, majority 1.00, 0.99 × 4 and minority 0.23, 0.21, 0.18, 0.13, 0.11.", "The band gap is direct, at Γ. The valence bands are as high at the zone-boundary point k = (0.5, 0, 0.5), to within 0.01 eV. The conduction bands are as low at the zone-boundary point k = (0.5, 0.5, 0), to within 0.01 eV. Here k is in the reciprocal axes of the conventional cell."]}, "run_times": {"relaxation_and_ground_state": ["The learned potential PET-OMat, first guess at the structure, which DFT may not use (80 atoms): 11 s on 4 vCPUs (AMD EPYC).", "r²SCAN+U single point, 2 runs (80 atoms, spin-polarised): 1.9 min (16 k-points) and 5.1 min (45 k-points) on 4 vCPUs (Intel Xeon).", "r²SCAN+U single point, 2 runs (80 atoms, spin-polarised): 27 s (16 k-points) and 2.4 min (45 k-points) on 16 vCPUs (Intel Xeon).", "r²SCAN+U single point (80 atoms, 45 k-points, spin-polarised): 5 s on one H100 GPU.", "r²SCAN+U relaxation (80 atoms, 16 k-points, spin-polarised, 5 steps): 6 s on one H100 GPU.", "r²SCAN+U single point, 27 runs (light settings): from 21 s (80 atoms, 16 k-points, spin-polarised) to 3.5 min (160 atoms, 8 k-points, spin-polarised) on 16 vCPUs, summing to 31 min.", "r²SCAN+U single point with band energies (80 atoms, 45 k-points, bands at 15 k-points, spin-polarised): 10 s on one H100 GPU.", "r²SCAN+U single point with band energies (80 atoms, 45 k-points, bands at 15 k-points, spin-polarised): 2.8 min on 16 vCPUs (AMD EPYC).", "Together these used 10 vCPU-hours and 21 s of an H100."]}}